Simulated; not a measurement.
{"formula": "Sc5GaSi2", "space_group": "I4/mcm", "property": "a calculation that gave no result", "of": {"calculation": "magnetocrystalline anisotropy", "settings": {"functional": "r2SCAN", "self-consistent": false}}, "method": {"name": "magnetocrystalline anisotropy, for the crystal as relaxed in r²SCAN", "program": "dft"}, "caution": "The crystal's structure or ground state is in some doubt; see the notes after the results.", "structure": {"cell": {"a": 7.091, "c": 12.735}, "sites": [["Sc", "4c", 0, 0, 0], ["Sc", "16l", 0.1685, 0.6685, 0.1437], ["Ga", "4a", 0, 0, 0.25], ["Si", "8h", 0.3727, 0.8727, 0]], "relaxed_in": "r²SCAN", "starting_structure": "a calculated one from the Alexandria database"}, "ground_state": {"method": "r²SCAN", "program": "dft", "energy_above_hull_meV_per_atom": 29, "magnetic_order": "ferromagnetic", "kind_of_order_is_decided_in_this_method": false}, "notes_on_the_results": {"notes": ["The anisotropy is not settled, since the spins' response to spin–orbit coupling could not be solved.", "The remaining notes are on the crystal's structure and ground state.", "The magnetic order is undecided, since a rougher run with opposed spins, which are slight within the atomic spheres, ended near or below parallel spins and wasn't followed up. DFT often gives a metal weak moments that the real one lacks, so this one's may not be real."]}, "run_times": {"this_calculation": ["r²SCAN single point with force-theorem magnetic anisotropy, stopped by an error (16 atoms, 147 k-points, spin-polarised): 45 s on 16 vCPUs (AMD EPYC)."]}}